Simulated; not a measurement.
{"formula": "Pd6CuZn2", "space_group": "P4_2/mnm", "property": "electric field gradients and quadrupole couplings", "method": {"name": "r²SCAN", "program": "our DFT code", "known_error": "In our tests on 74 crystals, 83 quadrupole couplings of various elements lay typically 10% from the measured ones, and within 25% four times in five, though small ones can be far off."}, "notes": ["The gradients are for atoms at rest. Vzz is the tensor's principal value of largest size. A coupling is the size of eQVzz/h, for the isotope's tabulated quadrupole moment Q (Stone, IAEA, INDC(NDS)-0833, 2021). A site's number counts its element's sites in the structure's order."], "caution": "Some of these results are doubtful; see the notes after them.", "structure": {"cell": {"a": 7.914, "c": 4.064}, "sites": [["Pd", "4f", 0.3653, 0.3653, 0], ["Pd", "8i", 0.0221, 0.3257, 0], ["Cu", "2a", 0, 0, 0], ["Zn", "4g", 0.3074, 0.6926, 0]], "relaxed_in": "r²SCAN", "starting_structure": "a calculated one from the Open Quantum Materials Database"}, "values": {"sites": {"Pd1": {"Vzz_1e21_V_per_m2": 1.74, "asymmetry": 0.64, "isotope": "105Pd", "quadrupole_coupling_size_MHz": 27.8, "highest_NQR_line_MHz": 7.82}, "Pd2": {"Vzz_1e21_V_per_m2": 2.15, "asymmetry": 0.22, "isotope": "105Pd", "quadrupole_coupling_size_MHz": 34.3, "highest_NQR_line_MHz": 10.2}, "Cu": {"Vzz_1e21_V_per_m2": -1.49, "asymmetry": 0.83, "Vzz_axis": "at right angles to c", "isotope": "63Cu", "quadrupole_coupling_size_MHz": 7.91, "highest_NQR_line_MHz": 4.38}, "Zn": {"Vzz_1e21_V_per_m2": -0.82, "asymmetry": 0.78, "isotope": "67Zn", "quadrupole_coupling_size_MHz": 2.41, "highest_NQR_line_MHz": 0.662}}}, "ground_state": {"method": "r²SCAN", "program": "our DFT code", "energy_above_hull_meV_per_atom": 0, "magnetic_order": "none"}, "notes_on_the_results": {"notes": ["At Cu, a coarser mesh of k-points changes the gradient by 6%.", "By Löwdin's projections, Cu's d orbitals hold 9.77 electrons, and dxy + dx²−y² − (dxz + dyz)/2 − dz² is −0.01, with z along the axis of Vzz. These counts move charge from anions to cations, so they compare only between sites with like neighbours, and to about 0.03 electron. A positive imbalance makes Vzz more positive, but uneven p orbitals, which aren't counted, often outweigh it.", "The gradient at Pd1 and Pd2 is what is left of large parts that cancel. In our repeats of gradients over 0.3 × 10²¹ V/m² that passed our other checks, our DFT code's and VASP's sizes differed by over a quarter at 3 of 36 sites of Pd and 12 of 55 of Pt.", "At Pd1, Pd2 and Zn, a coarser mesh of k-points may change the gradient by up to a quarter, or by 0.04 × 10²¹ V/m² where it is small.", "Where the asymmetry is near 1, Vzz's sign and axis say little."]}, "run_times": {"this_property": ["Our DFT code, r²SCAN single point with electric field gradients (18 atoms, 704 k-points): 26 s on 16 vCPUs (Intel Xeon).", "Our DFT code, r²SCAN single point with electric field gradients (18 atoms, 350 k-points): 65 s on 4 vCPUs (Intel Xeon).", "Our DFT code, r²SCAN single point (18 atoms, 350 k-points): 97 s on 4 vCPUs (Intel Xeon).", "Together these used 18 vCPU-minutes."]}}